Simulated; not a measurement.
{"formula": "LaNi2As2", "space_group": "P4/nmm", "property": "Raman spectrum", "method": {"name": "harmonic modes at Γ, from force constants by perturbation theory in r²SCAN", "program": "The DFT code, with our own scripts for the modes and their symmetries", "known_error": "In our tests on 8 metals, half of 23 measured Raman lines were met within 2.1%, but three were 13 to 15% off."}, "notes": ["Only a few kinds of bond are examined in naming a mode's motion, so it may also stretch others.", "The lines' areas aren't calculated.", "The k-points can move a metal's low modes far: in our tests a denser mesh raised one by half in one metal, and made a large imaginary one real in another.", "The remaining notes are on the crystal's structure and ground state.", "A real form can lie above another if it is made at high pressure or temperature. DFT can also misrank two forms, as r²SCAN puts rutile above anatase, and hcp Co above bcc."], "caution": "Some of these results are doubtful; see the notes after them.", "values": {"lines_allowed_by_symmetry": 10, "strongest_line_cm-1": null, "strongest_line_percent_of_area": null, "strongest_line_efficiency_1e-9_per_cm_per_sr": null, "total_efficiency_1e-9_per_cm_per_sr": null, "lines": [{"frequency_cm-1": 40, "symmetry": "Eg", "kinetic_energy_and_motion": "Ni 75%, As 23%"}, {"frequency_cm-1": 95, "symmetry": "Eg", "kinetic_energy_and_motion": "La 91%"}, {"frequency_cm-1": 116, "symmetry": "A1g", "kinetic_energy_and_motion": "La 99%"}, {"frequency_cm-1": 135, "symmetry": "Eg", "kinetic_energy_and_motion": "Ni 54%, As 45%"}, {"frequency_cm-1": 154, "symmetry": "B1g", "kinetic_energy_and_motion": "Ni 97%"}, {"frequency_cm-1": 169, "symmetry": "B1g", "kinetic_energy_and_motion": "As 97%"}, {"frequency_cm-1": 181, "symmetry": "A1g", "kinetic_energy_and_motion": "Ni 54%, As 46%"}, {"frequency_cm-1": 200, "symmetry": "Eg", "kinetic_energy_and_motion": "As 74%, Ni 21%; stretches Ni–As"}, {"frequency_cm-1": 229, "symmetry": "A1g", "kinetic_energy_and_motion": "As 54%, Ni 46%; stretches Ni–As"}, {"frequency_cm-1": 247, "symmetry": "Eg", "kinetic_energy_and_motion": "As 55%, Ni 44%; stretches Ni–As"}], "optical_modes_by_where_symmetry_allows_them": {"Raman": "3A1g + 2B1g + 5Eg", "infrared": "4A2u + 4Eu"}}, "structure": {"origin_choice": 2, "cell": {"a": 4.25, "c": 9.428}, "sites": [["La", "2c", 0.25, 0.25, 0.2468], ["Ni", "2a", 0.75, 0.25, 0], ["Ni", "2c", 0.25, 0.25, 0.6149], ["As", "2b", 0.75, 0.25, 0.5], ["As", "2c", 0.25, 0.25, 0.8721]], "relaxed_in": "r²SCAN", "starting_structure": "a calculated one from the Materials Project"}, "ground_state": {"method": "r²SCAN", "program": "dft", "energy_above_hull_meV_per_atom": 10, "magnetic_order": "none"}, "notes_on_the_results": {"notes": ["In r²SCAN the crystal has no gap, so any laser would be in resonance.", "A separate calculation of its harmonic spectrum, by frozen waves, found no imaginary mode at its own wavevectors.", "The remaining notes are on the crystal's structure and ground state.", "The crystal lies 10 meV per atom above another structure of this formula, one from our own calculations in space group Pnma."]}, "run_times": {"this_property": ["r²SCAN DFPT Γ-point phonons with their ground state (10 atoms, 512 k-points): 11 min on 16 vCPUs (AMD EPYC)."]}}